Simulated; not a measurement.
{"formula": "Ti3SiC", "space_group": "Cmcm", "property": "orbital make-up of the electronic states", "method": {"name": "r²SCAN, with Löwdin's projections of the states", "program": "our DFT code", "known_error": "In our tests on 61 crystals, our DFT code and VASP agreed within 0.05 eV on a centre and 1 point on a share nine times in ten, but another choice of orbitals often changes a share by 10 to 60% of itself, and typically moves a centre by 0.1 eV, or by 0.3 for an early metal's d and 0.7 for a metal's p."}, "notes": ["Our DFT code projects the states on free atoms' orbitals, made orthogonal by Löwdin's method, and our own script averages over energy, so counts and shares are approximate.", "A shell's centre is the mean energy of the middle 80% of its filled states, over all its element's atoms, and its marks are the means around their 10% and 90% points. Its count includes its share of the bonds, so a formally empty shell has one too.", "Energies are from the Fermi level, and states are counted down to −17 eV. A shell may have gaps between its marks, so its centre is a mean and needn't be a level. Weight in a distant band can pull a mark far out, and the centre too.", "Densities of states are of both spins, and are converged to about 5%, except beside narrow peaks and in dips. Those at the Fermi level are averaged over about 0.1 eV, so beside a steep edge they take in its tail.", "The rest of the states lies in shells that aren't named, such as most elements' outer s, or in no orbital, as between the atoms. Most metals' empty p shells aren't projected on, so their neighbours' counts and shares take in part of that weight."], "caution": "The crystal's structure or ground state is in some doubt; see the notes after the results.", "structure": {"cell": {"a": 3.15, "b": 10.431, "c": 8.227}, "sites": [["Ti", "4c", 0, 0.0488, 0.25], ["Ti", "8f", 0, 0.3695, 0.0457], ["Si", "4c", 0, 0.7493, 0.25], ["C", "4a", 0, 0, 0]], "relaxed_in": "r²SCAN", "starting_structure": "a calculated one from the Alexandria database"}, "values": {"filled_shells": {"Ti 3d": {"electrons_per_atom": 2.9, "centre_eV": -2.01, "lower_mark_eV": -5.7, "upper_mark_eV": -0.3}, "Si 3p": {"electrons_per_atom": 3.2, "centre_eV": -2.99, "lower_mark_eV": -5.2, "upper_mark_eV": -1.6}, "C 2p": {"electrons_per_atom": 3.4, "centre_eV": -3.43, "lower_mark_eV": -4.8, "upper_mark_eV": -2.2}}, "states_at_the_fermi_level_per_eV_per_atom": 0.61, "mean_states_per_eV_per_atom_in_ranges_from_the_fermi_level": {"−1.5 to 0 eV": 0.63, "−0.3 to 0 eV": 0.59, "0 to 0.3 eV": 0.58, "0 to 1.5 eV": 0.56}, "shares_at_the_fermi_level_percent": {"Ti 3d": 88, "Si 3p": 5, "C 2p": 2, "the rest": 5}, "states_at_the_fermi_level_per_eV_per_atom_of_its_element": {"Ti 3d": 0.89, "Si 3p": 0.15, "C 2p": 0.059}}, "ground_state": {"method": "r²SCAN", "program": "our DFT code", "energy_above_hull_meV_per_atom": 8, "magnetic_order": "none"}, "notes_on_the_results": {"notes": ["Within 1.5 eV of the Fermi level the density of states, per eV and atom and averaged over about 0.1 eV, is highest (0.94) at −0.95 eV. It stays above half of that from −1.28 to +0.38 eV. Within 1.5 eV of the Fermi level it is lowest (0.25) at the lower end of that range.", "The remaining notes are on the crystal's structure and ground state.", "The crystal lies 8 meV per atom above another structure of this formula, one built by analogy with a form of Ce₃SiC, in space group Pnma."]}, "run_times": {"this_property": ["Our DFT code, r²SCAN single point with density of states (10 atoms, 720 k-points, 3,872-point k-mesh for the density of states): 26 s on 16 vCPUs (AMD EPYC)."]}}